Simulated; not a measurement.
{"formula": "NbMoIrPt", "space_group": "Pmmm", "property": "plasma frequency and Fermi velocity", "method": {"name": "r²SCAN", "program": "The DFT code and BoltzTraP2 26.3.1", "known_error": "In our tests on 28 metals, its plasma frequencies missed the measured ones by 13% in the median and were mostly too high, most of all in the magnets Fe and FeSn, at 1.7 and 2.6 times the measured."}, "notes": ["BoltzTraP2 interpolated the bands from 510 irreducible k-points. The sums over the Fermi surface are at 300 K, without spin–orbit coupling. The plasma frequency is Drude's, unscreened. All electrons are taken to have one mean free path λ, which isn't calculated. Correlations that make electrons heavier are left out."], "values": {"plasma_frequency_eV": 6.45, "rms_fermi_velocity_1e5_m_per_s": 7.25, "resistivity_times_mean_free_path_1e-16_ohm_m2": 9.03, "lowest_plasma_frequency_eV": 6.4, "highest_plasma_frequency_eV": 6.48, "resistivity_times_mean_free_path_along_best_axis_1e-16_ohm_m2": 8.86, "resistivity_times_mean_free_path_along_worst_axis_1e-16_ohm_m2": 9.13}, "structure": {"cell": {"a": 3.926, "b": 3.928, "c": 3.998}, "sites": [["Nb", "1a", 0, 0, 0], ["Mo", "1f", 0.5, 0.5, 0], ["Ir", "1d", 0.5, 0, 0.5], ["Pt", "1g", 0, 0.5, 0.5]], "relaxed_in": "r²SCAN", "starting_structure": "a calculated one from the Alexandria database"}, "ground_state": {"method": "r²SCAN", "program": "dft", "energy_above_hull_meV_per_atom": 15, "magnetic_order": "none"}, "notes_on_the_results": {"notes": ["The plasma frequency is 6.48 eV along b, 6.48 along c and 6.40 along a, with a root mean square of 6.45. On their own k-mesh, these sums have 0.47 states per eV and atom at the Fermi level.", "The resistivity times λ is 8.86 × 10⁻¹⁶ Ω m² along b, 9.10 along c and 9.13 along a, with a harmonic mean of 9.03."]}, "run_times": {"this_property": ["r²SCAN single point with band energies, 3 runs (4 atoms, 686 k-points): from 13 s (bands at 200 k-points) to 16 s (bands at 320 k-points) on 4 vCPUs (AMD EPYC), summing to 45 s.", "BoltzTraP2, band interpolation and Boltzmann transport, 2 runs (4 atoms, 6 bands): 12 s (200 irreducible k-points) and 16 s (510 irreducible k-points) on 4 vCPUs (AMD EPYC).", "Together these used 4.9 vCPU-minutes."]}}